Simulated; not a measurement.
{"formula": "Fe5Co3", "space_group": "I4/mmm", "property": "optical response and colour of a metal", "method": {"name": "r²SCAN", "program": "dft", "known_error": "In our tests on 21 metals, its reflectance near 633 nm missed the measured one by 4 percentage points in the median, but by 19 to 28 in copper, TiN and AuAl₂, and in an earlier test by 38 in VN."}, "notes": ["The spectrum is that of independent particles, without local fields or spin–orbit coupling. The free electrons' damping isn't calculated, but taken as 0.1 eV. The transitions between bands are smeared by 0.1 eV, and their lifetimes, which would smooth peaks and dips, are left out.", "A reflectance is a flat surface's at normal incidence, and the colour is that of its mirror reflection in daylight. They and ε are means over polarisations. The film is free-standing and has that mean ε, and the sunlight is AM1.5G. The sphere is far smaller than the wavelength, and a value for a range is a mean over photon energy. The dip is the lowest clear local minimum from 390 to 750 nm, and its place is only rough.", "These are the figures of the magnetic order that is given, and can change much with that order. The plasma energy and colour can be far off if the moments are false.", "The lowest plasmon is taken as the first energy at which ε₁ rises through zero with an ε₂ under 2, or under 5 if that zero is sharp. The strongest peak of energy loss can lie far higher.", "The remaining notes are on the crystal's structure and ground state.", "r²SCAN puts the magnetic metals Cr, Fe and Co too low in energy beside many of their compounds, so one that has been made can seem unstable, most of all where that element is among its competing phases.", "r²SCAN can give a metal moments that are too large, or that the real one lacks, and can choose the wrong order."], "values": {"unscreened_plasma_energy_of_free_electrons_eV": 5.73, "least_unscreened_plasma_energy_over_polarisations_eV": 5.6, "polarisation_of_plasmon_and_onset": "none, as they are those of the mean ε", "lowest_plasmon_eV": 6.97, "interband_onset_eV": null, "reflectance_percent": {"450 nm": 52, "550 nm": 53, "633 nm": 55, "650 nm": 54}, "permittivity_at_633_nm": {"ε1": -0.53, "ε2": 20}, "dip_in_reflectance": {"wavelength_nm": 410, "reflectance_percent": 51}, "interband_ε2": {"0.5 eV": 26, "0.75 eV": 33, "1 eV": 39, "1.25 eV": 23, "1.5 eV": 22, "2 eV": 20, "3 eV": 17, "5 eV": 5.2}, "plasmonic_quality_−ε1/ε2_at_633_nm": 0.03, "colour_CIELAB": {"L*": 78, "a*": 1, "b*": 1, "C*": 2}, "sunlight_absorbed_by_an_opaque_piece_percent": 38, "daylight_through_a_10_nm_film_percent": 23, "width_of_hyperbolic_range_eV": 0.0, "absorption_of_a_small_sphere_in_water_um2_per_um3": {"400 to 700 nm": 14, "700 to 1350 nm": 5.4}, "mean_interband_ε2_from_800_to_2500_nm": 30}, "structure": {"cell": {"a": 4.007, "c": 11.352}, "sites": [["Fe", "2a", 0, 0, 0], ["Fe", "8g", 0, 0.5, 0.1254], ["Co", "2b", 0, 0, 0.5], ["Co", "4e", 0, 0, 0.2503]], "relaxed_in": "r²SCAN", "starting_structure": "a calculated one from the Alexandria database"}, "ground_state": {"method": "r²SCAN", "program": "dft", "energy_above_hull_meV_per_atom": 2, "magnetic_order": "ferromagnetic"}, "notes_on_the_results": {"notes": ["The free electrons' plasma energy is 5.73 eV (5.8 across c and 5.6 along c). The mean ε₁ first rises through zero at 2.37 eV, but with an ε₂ of 18 that is too damped to count as a plasmon. The lowest zero that is sharp, or has little loss, is the plasmon at 6.97 eV. By axis, the lowest plasmons are: 6.97 eV (a zero at 2.36 eV is too damped) across c and 6.98 eV (a zero at 2.78 eV is too damped) along c.", "Up to 8 eV, the mean ε₂ of the transitions between bands has local peaks of 52 at 0.9 eV and 7.0 at 7.6 eV. It is already over 1 at 0.3 eV, the lowest energy that is looked at, so no onset is given. A clear window, in which it stays under 1 just above the plasmon, is looked for only where the plasmon lies under 5 eV.", "The absorption of a small sphere of it in water has no strong, clear peak between 0.5 and 5 eV, but rises to 92 μm² per μm³ by 5 eV. The sphere's plasmon needs ε₁ near −3.5 and a small ε₂.", "From 2.36 eV to 2.68 eV, ε₁ is negative for one polarisation and positive for another, and that is the widest of several such stretches. But to count as hyperbolic it has to be larger in size than ε₂ in both, and no such range is 0.05 eV wide. Within that stretch it comes nearest at 2.59 eV, where ε is 0.46 + 19i across c and −0.48 + 18i along c."]}, "run_times": {"this_property": ["r²SCAN single point with independent-particle optics (8 atoms, 864 k-points, 149 bands, k·p interpolation between the k-points, spin-polarised): 3.7 min on 4 vCPUs (AMD EPYC)."]}}